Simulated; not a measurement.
{"formula": "ScAuSn", "space_group": "F-43m", "property": "refractive index and optical absorption", "method": {"name": "r²SCAN by independent particles, moved to HSE06's gap, without excitons, local fields, phonons or spin–orbit coupling", "program": "dft", "known_error": "In our tests on 54 crystals with direct gaps over 1.2 eV, it missed the refractive index measured below the gap by 3% on average, while Abbe numbers were about a quarter too high, and absorption near the edge was often only half the measured."}, "notes": ["Coordinates of k are in the reciprocal axes of the conventional cell.", "The remaining notes are on the crystal's structure and ground state.", "In an intermetallic compound, boride, carbide or silicide of a transition metal, the gap in r²SCAN can be too wide as well as too narrow.", "With spin–orbit coupling a gap in r²SCAN is usually too narrow, so it needn't be nearer the real one than the gap without."], "caution": "Some of these results are doubtful; see the notes after them.", "values": {"refractive_index_at_long_wavelengths": 4.14, "electronic_permittivity": 17.1, "refractive_index_at_589_nm": 5.66, "abbe_number": null, "onset_of_direct_absorption_at_1_per_μm_eV": 1.68, "onset_above_band_gap_eV": 1.37, "onset_of_direct_absorption_at_10_per_μm_eV": 1.69, "direct_absorption_at_589_nm_per_μm": 43, "efficiency_of_an_ideal_solar_cell_0.5_μm_thick_by_direct_absorption_percent": 1.3}, "structure": {"cell": {"a": 6.464}, "sites": [["Sc", "4a", 0, 0, 0], ["Au", "4c", 0.25, 0.25, 0.25], ["Sn", "4b", 0.5, 0.5, 0.5]], "relaxed_in": "r²SCAN", "starting_structure": "a measured one from the Crystallography Open Database"}, "ground_state": {"method": "r²SCAN", "program": "dft", "energy_above_hull_meV_per_atom": 0, "magnetic_order": "none"}, "notes_on_the_results": {"notes": ["Every transition is moved up by 0.24 eV, which makes the least direct gap 1.68 eV, as in HSE06. The band gap in HSE06 is 0.31 eV, and without phonons nothing is absorbed between the two.", "The transition across r²SCAN's least direct gap, at a point near k = (0.22, 0.1, 0), is allowed: its Kane energy 2|p|²/m is 1.4 eV, as a mean over polarisations.", "Up to 9 eV, the mean ε₂, smoothed, has peaks of 26 at 2.3 eV, 21 at 4.2 eV, 9.8 at 5.2 eV and 6.0 at 7.4 eV.", "Light of 589 nm lies above the direct gap, so the index there is the real part of a complex one, which we haven't tested and which can change fast with the wavelength. The index doesn't rise from 656 nm to 486, where it is 5.61 and 4.50, so it has no Abbe number.", "Sunlight (AM1.5G) offers 68.9 mA/cm² above the band gap of 0.31 eV, of which a film 500 nm thick on a mirror, with no reflection at its front, absorbs 23.1. With only the radiative loss of a perfect absorber with that gap, a film's efficiency would be 1.3%. That counts only direct absorption. With so indirect a gap a real film also absorbs with a phonon's help, as silicon does, and could be far more efficient.", "Spin–orbit coupling, which is left out, narrows the least direct gap by 0.11 eV, and may move the onsets by as much. A solar cell's efficiency could be far from this one.", "The onsets share the error of HSE06's gap. In our tests on 27 semiconductors to which it gave under 1 eV, HSE06 missed the measured gap by 0.2 eV on average."]}, "run_times": {"this_property": ["HSE06 single point with band energies (3 atoms, 6×6×6 k-mesh, bands at 1 k-point): 13 s on 16 vCPUs (AMD EPYC).", "r²SCAN single point with independent-particle optics, 2 runs (3 atoms, 8×8×8 k-mesh): 8 s (1 k-point for the optics, 11 empty bands) and 19 s (19 empty bands) on 4 vCPUs (Intel Xeon).", "Together these used 5.3 vCPU-minutes."]}}